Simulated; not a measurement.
{"formula": "Mg5Tl2", "space_group": "Ibam", "property": "Bader charges", "method": {"name": "r²SCAN, with Bader's analysis of the density", "program": "our DFT code", "known_error": "In our tests on over 100 crystals, our DFT code's and VASP's mean charges of an element differed by 0.01 e in the median, and by about 0.3 e at most, in perchlorates, where our DFT code's match a calculation with all the electrons."}, "notes": ["Sites are numbered by element in the order of the structure's list, and are given only where an element's atoms differ by 0.05 e or more.", "A Bader charge is not an oxidation state: in a salt it's usually smaller, and in an alloy it also counts how the atoms share the space.", "Our own script averages the atoms' charges, and gives any maximum of the density on a bond between two like atoms of a non-metal or metalloid to those atoms.", "Electrons between the atoms, as in an electride, count as an atom's unless the density has a maximum there.", "The values leave out spin–orbit coupling."], "values": {"mean_charges_e": {"Mg": 1.35, "Tl": -3.38}, "charges_of_unlike_sites_e": {"Mg1": 1.38, "Mg2": 1.38, "Mg3": 1.31}, "mean_basin_volumes_Å3": {"Mg": 9.4, "Tl": 56.9}}, "structure": {"cell": {"a": 7.288, "b": 14.119, "c": 6.243}, "sites": [["Mg", "4a", 0, 0, 0.25], ["Mg", "8g", 0, 0.2318, 0.25], ["Mg", "8j", 0.1641, 0.4114, 0], ["Tl", "8j", 0.2313, 0.6216, 0]], "relaxed_in": "r²SCAN", "starting_structure": "a calculated one from the Materials Project"}, "ground_state": {"method": "r²SCAN", "program": "our DFT code", "energy_above_hull_meV_per_atom": 0, "magnetic_order": "none"}, "run_times": {"this_property": ["Our DFT code, r²SCAN single point with Bader charges (14 atoms, 300 k-points): 14 s on 16 vCPUs (AMD EPYC)."]}}